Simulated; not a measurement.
{"formula": "KAuBr4", "space_group": "P2_1/c", "property": "refractive index and optical absorption", "method": {"name": "r²SCAN+rVV10 by independent particles, moved to HSE06's gap, without excitons, local fields, phonons or spin–orbit coupling", "program": "dft", "known_error": "In our tests on 54 crystals with direct gaps over 1.2 eV, it missed the refractive index measured below the gap by 3% on average, while Abbe numbers were about a quarter too high, and absorption near the edge was often only half the measured."}, "notes": ["If p, d or f levels of Au form a band edge, spin–orbit coupling mixes them, which can brighten a weak or forbidden transition, though not one that parity forbids.", "The onsets share the error of HSE06's gap. In our one test on a compound with trivalent Cu, Ag or Au, the mixed-valent AgO, HSE06's gap was a few tenths of an eV narrower than the measured one, though it often overstates other metals' gaps between d levels."], "caution": "Some of these results are doubtful; see the notes after them.", "structure": {"cell": {"a": 8.97, "b": 6.611, "c": 12.769, "beta": 97.94}, "sites": [["K", "4e", 0.204, 0.0581, 0.6805], ["Au", "2a", 0, 0, 0], ["Au", "2b", 0.5, 0, 0], ["Br", "4e", 0.0973, 0.5561, 0.6871], ["Br", "4e", 0.1417, 0.7037, 0.9542], ["Br", "4e", 0.328, 0.2337, 0.4242], ["Br", "4e", 0.4925, 0.6591, 0.3261]], "relaxed_in": "r²SCAN+rVV10", "starting_structure": "a measured one from the Crystallography Open Database"}, "values": {"refractive_index_at_long_wavelengths": 2.2, "electronic_permittivity": 4.85, "refractive_index_at_589_nm": 2.61, "refractive_index_at_589_nm_by_polarisation": {"along a": 2.28, "along b": 2.71, "perpendicular to the ab plane": 2.81}, "birefringence_at_long_wavelengths": 0.374, "birefringence_at_589_nm": 0.53, "abbe_number": null, "onset_of_direct_absorption_at_1_per_μm_eV": 2.15, "onset_above_band_gap_eV": 0.45, "onset_of_direct_absorption_at_10_per_μm_eV": 2.49, "direct_absorption_at_589_nm_per_μm": 0.48, "efficiency_of_an_ideal_solar_cell_0.5_μm_thick_by_direct_absorption_percent": 16.9}, "measured": ["Measured: refractive index 2.18 (at 589 nm, middle principal value).", "Measured: refractive index 2.24 (at 589 nm, greatest principal value).", "Measured: refractive index 1.943 (at 589 nm, least principal value)."], "ground_state": {"method": "r²SCAN+rVV10", "program": "dft", "energy_above_hull_meV_per_atom": 0, "magnetic_order": "none"}, "notes_on_the_results": {"notes": ["Every transition is moved up by 0.74 eV, which makes the least direct gap 1.70 eV, as in HSE06. That is also its band gap.", "The transition across r²SCAN+rVV10's least direct gap, at Γ, is forbidden or nearly so: its Kane energy 2|p|²/m is under 0.01 eV. The first transition at that point whose mean Kane energy is 1 eV or more lies 1.70 eV higher.", "Direct absorption that is under 1 per μm, but can still matter in a thick piece, begins at the least direct gap of 1.70 eV.", "The polarisations' onsets lie close together: their spread, from where one reaches 1 per μm to where all do, is 0.03 eV.", "Up to 9 eV, the mean ε₂, smoothed, has peaks of 5.7 at 2.9 eV, 3.5 at 4.4 eV, 3.4 at 5.0 eV and 4.3 at 8.6 eV.", "Light of 589 nm lies above the direct gap, so the index there is the real part of a complex one, which we haven't tested and which can change fast with the wavelength. The mean index rises by 0.4830 from 656 to 486 nm, for an Abbe number of 3.4, which doesn't count, since the crystal absorbs at or near those wavelengths.", "Sunlight (AM1.5G) offers 22.5 mA/cm² above the band gap of 1.70 eV, of which a film 500 nm thick on a mirror, with no reflection at its front, absorbs 13.2. With only the radiative loss of a perfect absorber with that gap, a film's efficiency would be 16.9%.", "In hindsight, the test on AgO probably shows no error of HSE06's.", "The remaining notes are on the crystal's structure and ground state.", "In our tests on compounds of Rh, Ir, Pd, Pt or Au with oxygen or a halogen, so narrow a gap in r²SCAN+rVV10 was typically 45 to 65% narrower than HSE06's, which may itself be too wide."]}, "run_times": {"this_property": ["HSE06 single point with band energies (24 atoms, 18 k-points, bands at 8 k-points): 64 s on 32 vCPUs (AMD EPYC).", "r²SCAN+rVV10 single point with independent-particle optics, 2 runs (24 atoms, 48 k-points): 34 s (1 k-point for the optics, 39 empty bands) and 8.6 min (130 empty bands) on 16 vCPUs (AMD EPYC).", "Together these used 3.0 vCPU-hours."]}}